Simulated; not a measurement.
{"film": "amorphous In–Ga oxide (In:Ga = 2:1)", "defect": "an oxygen vacancy", "method": "Plane-wave PAW DFT in VASP 6.6.1, with the potentials In_d, Ga_d_GW, Zn, O and H, at 450 eV, in a periodic amorphous cell of about 72 metal atoms, made self-consistent at the one k-point (¼, ¼, ¼). Each run begins with a rough one in PBEsol, which in a charged cell gives a BRMIX warning, as it starts from neutral atoms. Every run is a single point at a structure that r²SCAN relaxed in our DFT code, in a cell that a learned potential had quenched. A defect's structure is a minimum from a search about one site. It needn't be the lowest there, nor its charge the stable one. The cell has one defect for about 100 O, and a uniform background cancels any charge. Its O are matched to the perfect film's by the least movement, which also names any vacant site, and a distance from the defect is from the nearest of that site and its H. r²SCAN and LAK are meta-GGAs, and HSE06 is a screened hybrid. A quadrupole coupling, as NMR sees it, is C_Q = eQV_zz/h, where V_zz is the largest principal value in size of the electric field gradient at the nucleus, with the atoms at rest and no spin. η is that tensor's asymmetry, from 0 to 1, and near 1 the sign of C_Q means little. Q is 2.85783 for ²H, −25.58 for ¹⁷O, 772 for ¹¹⁵In, 107 for ⁷¹Ga and 122 for ⁶⁷Zn, in mb (Pyykkö, Mol. Phys. 116, 1328, 2018), the last good to 8%. The cores are frozen, so their polarisation is left out. The atoms described are any H, any hydroxyl's O, the nearest metal to any H on metal and, where electrons are trapped, the nearby metal or pair of metals whose spheres gain most s electrons in r²SCAN. Beside an H, those must also match the metals that hold the electrons in our DFT code. If that leaves no O or no metal, the most changed one is added, which is that within 4 Å whose 1s level the defect moves most, up or down. In, Ga and Zn count as bonded to O within 2.65, 2.35 and 2.5 Å, and to H within 2.45, 2.2 and 2.25, and H to O within 1.3.", "film's_making": "The film is modelled by 8 cubic, periodic and stoichiometric cells of 180 atoms, with no surface and no hydrogen of their own. A learned potential cooled each from a melt, at 10 K/ps from 1,900 to 700 K, at no pressure. r²SCAN relaxed the cells to zero pressure, though a cube keeps a shear stress of about 1 GPa, and aged them: it put a vacancy (neutral, and +2) or a proton at each O, or a hydride beside each metal atom, relaxed, undid that and relaxed again, and kept any form that was over 0.04 eV lower with no O–O or metal–metal bond. A wider search can still find lower ones. A sputtered or ALD film isn't made so, and its structure may differ.", "known_errors": "Against PySCF's r²SCAN with all electrons in 11 small molecules, the gradients at In, Ga and Zn were on average 10 to 12% too small with the usual potentials, and 2 to 4% with semicore ones, which free the next s and p shells. With either they were about 4% too small at O, and 3% too large at H. In four cells of amorphous InGaZnO₄, semicore potentials raised In's by 10%, Ga's by 9% and Zn's by 4%. No value here is corrected for that. In five defects' cells with the usual potentials, a cutoff of 600 eV or four k-points moved an element's in r²SCAN by under 1% on average. No larger cell was tried, and no second code has repeated a film.", "lab_check": "Against seven measured couplings of Zn, Ga and O in crystalline oxides and hydroxides, r²SCAN's median miss was 20%, which misses our bar of 15%, LAK's 20% and HSE06's 18%. r²SCAN's were 20 to 26% too small at three Ga, 43% at the one Zn, and up to 17% too large at three O. With semicore potentials, which we tried afterwards, its median miss was 18%. We found none at In or H, or in a film.", "series": "Quadrupole couplings: oxygen vacancies in amorphous In–Ga oxide (In:Ga = 2:1)", "cell": {"name": "cell 7, site 164", "atoms_with_no_defect": "In48 Ga24 O108", "side_Å": 13.21, "film's_density_g/cm³": 6.44}, "charge": "0", "metals_about_the_vacant_site_in_the_perfect_film": "InGa2", "atoms_within_4_Å_of_the_defect_or_described_below,_by_their_numbers_in_this_cell,_xyz_in_Å": "the vacant site: 0.00 0.00 0.00; Ga 62: 0.76 1.38 -0.72; Ga 58: 1.00 -1.66 0.45; In 28: -0.72 0.93 2.05; O 83: 0.11 -1.27 2.03; O 92: 0.71 -2.30 -1.35; O 117: 2.13 0.45 -1.87; O 114: -0.79 2.71 0.60; O 128: -2.66 0.40 1.12; In 1: -1.50 -1.81 -1.78; O 101: 2.72 -1.04 0.56; O 75: -0.09 2.30 -2.17; O 153: 1.03 1.89 2.46; O 148: -0.58 -0.62 -3.19; O 132: -1.83 -2.77 0.15; O 98: 2.04 2.81 -0.28; Ga 64: 3.53 -0.32 -0.90; In 26: 1.44 -1.42 -3.20; O 113: 1.20 -3.48 1.00; O 134: -2.98 1.93 -1.58; In 29: -3.37 -1.59 1.13; O 85: -3.43 -0.90 -1.75", "about_this_form": ["In r²SCAN this form's highest filled level lies over the conduction edge or within 0.3 eV of it, so in a larger cell the band may take its electrons."], "nuclei": [{"nucleus": "¹⁷O of atom 83", "is": "the most changed O within 4 Å", "neighbours_(and_how_many_O_each_metal_has)": "Ga at 1.86 Å (4 O), In at 2.25 Å (5 O), In at 2.35 Å (6 O), In at 2.41 Å (6 O)", "from_the_defect_Å": 2.4, "in_the_perfect_film": "Ga at 1.90 Å (5 O), In at 2.13 Å (5 O), In at 2.23 Å (6 O), In at 2.52 Å (7 O)", "moved_from_there_Å": 0.27, "in_the_perfect_film_in_r²SCAN": {"C_Q_MHz": 3.18, "η": 0.94}, "C_Q_MHz": {"r²SCAN": -3.57, "LAK": -3.33, "HSE06": 3.58}, "η": {"r²SCAN": 0.94, "LAK": 0.93, "HSE06": 1.0}}, {"nucleus": "⁷¹Ga of atom 62", "is": "a metal with a share of the trapped electrons", "neighbours": "O at 1.90, 1.97 and 2.02 Å; nearest metal In at 3.17 Å", "from_the_defect_Å": 1.74, "in_the_perfect_film": "O at 1.86, 1.86, 1.92, 1.97 and 2.35 Å; nearest metal In at 3.15 Å", "moved_from_there_Å": 0.15, "s_electrons_gained_in_r²SCAN": 0.14, "in_the_perfect_film_in_r²SCAN": {"C_Q_MHz": 19.5, "η": 0.87}, "C_Q_MHz": {"r²SCAN": -15.9, "LAK": -18.0, "HSE06": -17.1}, "η": {"r²SCAN": 0.8, "LAK": 0.73, "HSE06": 0.75}}, {"nucleus": "⁷¹Ga of atom 58", "is": "a metal with a share of the trapped electrons", "neighbours": "O at 1.82, 1.86, 1.92 and 1.94 Å; nearest metal In at 3.01 Å", "from_the_defect_Å": 1.99, "in_the_perfect_film": "O at 1.84, 1.90, 1.94, 1.96 and 2.00 Å; nearest metal In at 3.00 Å", "moved_from_there_Å": 0.08, "s_electrons_gained_in_r²SCAN": 0.05, "in_the_perfect_film_in_r²SCAN": {"C_Q_MHz": 8.9, "η": 0.4}, "C_Q_MHz": {"r²SCAN": 14.5, "LAK": 14.2, "HSE06": 14.9}, "η": {"r²SCAN": 0.81, "LAK": 0.84, "HSE06": 0.83}}], "other_atoms_within_4_Å": {"columns": "the atom (and its neighbours), its distance from the defect in Å, C_Q in MHz in the perfect film in r²SCAN, the same here in r²SCAN, LAK and HSE06, and η here in r²SCAN", "rows": ["In 28 (6 O, was 7 O) 2.36 -163 -180 -179 -185 0.52", "O 92 (In3Ga) 2.76 -2.04 -2.67 -2.54 -2.65 0.59", "O 117 (InGa3) 2.87 2.39 2.25 2.11 2.23 0.20", "O 114 (In4, was In4Ga) 2.89 2.13 -2.03 -1.84 -2.00 0.84", "O 128 (In3Ga) 2.92 3.23 3.27 3.11 3.40 0.86", "In 1 (5 O) 2.95 252 241 236 253 0.96", "O 101 (InGa2) 2.96 5.72 5.62 5.25 5.92 0.13", "O 75 (In2Ga) 3.16 4.24 3.92 3.70 4.13 0.56", "O 153 (In3) 3.27 5.70 5.62 5.19 5.95 0.27", "O 148 (In3) 3.30 4.68 4.99 4.64 5.28 0.80", "O 132 (In4) 3.32 -2.14 -2.25 -2.12 -2.32 0.94", "O 98 (In3Ga) 3.48 2.05 1.58 -1.49 1.60 0.99", "Ga 64 (4 O) 3.66 14.3 -15.3 -15.4 -16.0 0.84", "In 26 (6 O) 3.78 221 219 216 232 0.82", "O 113 (In3Ga) 3.82 -2.79 2.47 2.33 2.62 0.75", "O 134 (In2Ga) 3.89 5.48 5.47 5.00 5.78 0.11", "In 29 (5 O) 3.89 181 179 176 187 0.78", "O 85 (In3) 3.96 3.88 3.85 3.61 4.03 0.56"]}, "run_times": ["r²SCAN ground state, with core levels and field gradients, in VASP, 2 runs (179 to 180 atoms): 722 to 745 s each on 16 vCPUs (AMD EPYC).", "LAK ground state, with core levels and field gradients, in VASP (179 atoms): 998 s on 16 vCPUs (Intel Xeon).", "HSE06 ground state, with core levels and field gradients, in VASP (179 atoms): 3,327 s on 16 vCPUs (AMD EPYC)."]}